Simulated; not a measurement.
{"formula": "LiBrO4·H2O", "space_group": "C2/c", "property": "refractive index and optical absorption", "method": {"name": "r²SCAN by independent particles, moved to HSE06's gap, without excitons, local fields, phonons or spin–orbit coupling", "program": "dft", "known_error": "In our tests on 54 crystals with direct gaps over 1.2 eV, it missed the refractive index measured below the gap by 3% on average, while Abbe numbers were about a quarter too high, and absorption near the edge was often only half the measured."}, "notes": ["The remaining notes are on the crystal's structure and ground state.", "The gap in r²SCAN is typically 20 to 30% too narrow, by our tests."], "caution": "The crystal's structure or ground state is in some doubt; see the notes after the results.", "values": {"refractive_index_at_long_wavelengths": 1.66, "electronic_permittivity": 2.76, "refractive_index_at_589_nm": 1.68, "refractive_index_at_589_nm_by_polarisation": {"at 43° from a": 1.67, "along b": 1.68, "at 21° from c": 1.69}, "birefringence_at_long_wavelengths": 0.021, "birefringence_at_589_nm": 0.02, "abbe_number": 50, "onset_of_direct_absorption_at_1_per_μm_eV": 6.11, "onset_above_band_gap_eV": 0.45, "onset_of_direct_absorption_at_10_per_μm_eV": 6.49, "direct_absorption_at_589_nm_per_μm": 0, "efficiency_of_an_ideal_solar_cell_0.5_μm_thick_by_direct_absorption_percent": 0.0}, "structure": {"cell": {"a": 14.497, "b": 5.511, "c": 10.567, "beta": 111.68}, "sites": [["Li", "4c", 0.25, 0.25, 0], ["Li", "4e", 0, 0.5739, 0.25], ["H", "8f", 0.096, 0.4417, 1.0119], ["H", "8f", 0.1413, 0.3743, 0.441], ["Br", "8f", 0.1312, 0.058, 0.2123], ["O", "8f", 0.0634, 0.179, 0.6521], ["O", "8f", 0.0645, 0.3008, 0.158], ["O", "8f", 0.1209, 0.4572, 0.9386], ["O", "8f", 0.1715, 0.0557, 0.3779], ["O", "8f", 0.2239, 0.0621, 0.1619]], "relaxed_in": "r²SCAN", "starting_structure": "a measured one from the Crystallography Open Database"}, "ground_state": {"method": "r²SCAN", "program": "dft", "energy_above_hull_meV_per_atom": 171, "magnetic_order": "none"}, "notes_on_the_results": {"notes": ["Every transition is moved up by 1.44 eV, which makes the least direct gap 5.67 eV, as in HSE06. That is also its band gap.", "The transition across r²SCAN's least direct gap, at Γ, is weak: its Kane energy 2|p|²/m is 0.04 eV, as a mean over polarisations. That is summed over the 3 transitions within about 0.03 eV of the lowest. The first transition at that point whose mean Kane energy is 1 eV or more lies 0.52 eV higher.", "Direct absorption that is under 1 per μm, but can still matter in a thick piece, begins at the least direct gap of 5.67 eV.", "Some polarisation reaches 1 per μm at 6.03 eV, and at 6.21 eV all of them do, a spread of 0.18 eV. The first polarisation lies nearly perpendicular to the bc plane and the last at 20° from c, 75° apart.", "Up to 13 eV, the mean ε₂, smoothed, has peaks of 2.2 at 7.8 eV, 4.4 at 9.3 eV, 3.7 at 11.1 eV and 2.9 at 12.6 eV.", "The onsets share the error of HSE06's gap. In our tests on crystals other than halides to which it gave 4 to 6 eV, HSE06 missed 14 measured band gaps by 0.4 eV on average, nearly always too narrow, and 28 edges of absorption by as much, either way.", "The remaining notes are on the crystal's structure and ground state.", "Learned potentials relaxed some other structures of this formula and put them higher, and DFT didn't calculate them, so one may still be lower."]}, "run_times": {"this_property": ["HSE06 single point with band energies (36 atoms, 16 k-points, bands at 4 k-points): 36 s on 16 vCPUs (AMD EPYC).", "r²SCAN single point with independent-particle optics, 2 runs (36 atoms, 50 k-points): 18 s (1 k-point for the optics, 57 empty bands) and 3.4 min (92 empty bands) on 16 vCPUs (AMD EPYC).", "Together these used 68 vCPU-minutes."]}}